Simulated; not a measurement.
{"material": "amorphous Hf₆₁Nb₃₉ oxide", "nominal_atomic_percent": {"Hf": 19.09, "Nb": 12.21, "O": 68.7}, "how_its_cells_were_made": "The learned potential PET-MAD-S 1.6 cooled 6 melts of about 99 atoms (starting temperature 3900 to 4500 K) at 85 to 99 K/ps, with its pressure corrected to DFT's, to 45% of their starting temperature, and then to 300 K in a few ps. VASP, in r²SCAN+rVV10 without spin, then relaxed each glass's atoms and volume at 0 K. Springs kept the hot anions from pairing. So fast a quench leaves more disorder than a real glass has, and the composition may really crystallise or unmix.", "cells": 6, "density": {"method": "The volume that VASP's r²SCAN+rVV10 gave after the learned potential's quench.", "known_error": "It was 4% from the measured density (root mean square) in 45 oxide glasses and dense films.", "g_per_cm3": 7.2}, "thermal_conductivity": {"method": "Calculated by the harmonic theory of Allen and Feldman, in r²SCAN+rVV10 without spin, by our plane-wave PAW DFT code. That relaxed each cell's atoms again at its volume, to 0.003 eV/Å, and found its force constants by perturbation theory, at 500 eV and Γ. They were interpolated to 4×4×4 wavevectors, with the long-ranged forces of the Born charges. A mode's diffusivity sums its couplings to the others by the heat flux, and we gave that sum's delta function a Gaussian's standard deviation of 1.1 to 1.2 meV, which is four spacings of the lower half of the modes. The modes have Bose–Einstein statistics, and the structure is frozen at every temperature. Anharmonicity, the long free paths of sound waves, any electrons' heat and a film's interfaces are left out.", "known_error": "It usually reads low, and it failed its check on films. For about 55 bulk oxide glasses at room temperature, it gave a median 0.8 of the measured value, and 0.65 to 1.1 for eight in ten. About a quarter of those were measured as diffusivities, which we multiplied by our own heat capacities. For 19 oxide and nitride films the median was 0.8 too, but that range was 0.5 to 1.6, and it predicted the changes between one laboratory's films no better than assuming none. In–Zn and In–Ga–Zn oxides read 0.45 to 0.75, and no oxide of Hf or Zr could be checked. Other temperatures are nearly unchecked, and the cold values can be much lower still, as Si₃N₄'s was at 100 K.", "numerical_tests": "In tests on three to fourteen oxide cells each, other k-points, a higher cutoff or HSE06 moved the value at 300 K by under 2%. Twice the atoms moved Al₂O₃'s by 2%, and SiO₂'s by −1 ± 8%. VASP's force constants, with our own sum, agreed within 3% in two cells.", "cautions": ["Some of these results are doubtful; see the notes after them."], "at_300_k_w_per_m_k": 0.768, "its_standard_error_over_the_cells": 0.02, "by_cell_at_300_k_w_per_m_k": {"1": 0.705, "2": 0.749, "3": 0.819, "4": 0.808, "5": 0.75, "6": 0.779}, "thermal_diffusivity_at_300_k_mm2_per_s": 0.323, "by_temperature_w_per_m_k": {"100 K": 0.367, "150 K": 0.511, "200 K": 0.623, "250 K": 0.706, "300 K": 0.768, "400 K": 0.847, "500 K": 0.893, "600 K": 0.92}, "notes_on_the_results": {"cautions": ["In cell 1, some interpolated modes away from Γ are imaginary, and are left out."]}}, "minimum_thermal_conductivity": {"method": "Cahill and Pohl's formula, for comparison, with the speeds of sound from Voigt's averages of VASP's r²SCAN+rVV10 elastic constants. For those a learned potential proposed how the ions follow a strain.", "known_error": "For about 75 oxides and nitrides, the value at 300 K was a median 1.0 times the measured one, and 0.7 to 1.6 for eight in ten. Such cells' Young's moduli average about a fifth under the measured ones, so the speeds are probably a tenth low.", "longitudinal_and_transverse_speeds_km_per_s": [4.49, 2.38], "at_300_k_w_per_m_k": 0.85, "at_high_temperature_w_per_m_k": 0.93}, "thermodynamics": {"method": "Our harmonic sums over the same r²SCAN+rVV10 modes of our DFT code, at constant volume.", "known_error": "They weren't checked against measurements. They leave out anharmonicity, expansion, the glass transition and the configurational entropy.", "heat_capacity_j_per_g_k": {"100 K": 0.137, "150 K": 0.206, "200 K": 0.259, "250 K": 0.3, "300 K": 0.33, "400 K": 0.369, "500 K": 0.391, "600 K": 0.405}, "vibrational_entropy_at_300_k_j_per_k_and_mole_of_atoms": 19.8, "zero_point_energy_mev_per_atom": 69.7}, "vibrations": {"method": "Our sums over the same harmonic r²SCAN+rVV10 modes and Allen–Feldman diffusivities of our DFT code, with the cells pooled. A participation ratio is 1 where all atoms share a mode's energy equally.", "known_error": "They weren't checked against measurements. In four cells of various glasses, VASP's wavenumbers agreed within about 5 cm⁻¹ (root mean square). So small a cell describes the lowest band poorly, and overstates a localised mode's participation ratio.", "columns": ["per cent of the modes", "their mean diffusivity in mm²/s", "per cent of the conductivity at 300 K", "their mean participation ratio at Γ", "per cent of the infrared intensity at Γ, by the Born charges of every cell"], "by_wavenumber_per_cm": {"0 to 50": [2.0, 0.76, 6.4, 0.2, 0.1], "50 to 100": [7.5, 0.456, 14.1, 0.24, 0.9], "100 to 150": [9.3, 0.361, 13.4, 0.28, 1.6], "150 to 200": [8.7, 0.309, 10.5, 0.36, 3.5], "200 to 250": [8.6, 0.273, 8.9, 0.38, 5.0], "250 to 300": [7.7, 0.267, 7.4, 0.37, 8.4], "300 to 350": [7.0, 0.281, 6.7, 0.37, 10.4], "350 to 400": [6.7, 0.28, 6.0, 0.36, 10.9], "400 to 450": [6.8, 0.283, 5.7, 0.34, 10.0], "450 to 500": [6.6, 0.277, 5.0, 0.31, 9.7], "500 to 550": [5.9, 0.279, 4.1, 0.28, 8.5], "550 to 600": [5.1, 0.293, 3.4, 0.27, 8.5], "600 to 650": [4.3, 0.295, 2.6, 0.25, 7.6], "650 to 700": [3.5, 0.293, 1.9, 0.25, 4.6], "700 to 750": [2.6, 0.352, 1.5, 0.26, 3.2], "750 to 800": [2.5, 0.331, 1.2, 0.23, 2.4], "800 to 850": [2.5, 0.269, 0.9, 0.17, 2.2], "850 to 900": [1.5, 0.157, 0.3, 0.1, 1.3], "900 to 950": [0.9, 0.122, 0.1, 0.07, 0.9], "950 to 1000": [0.1, 0.039, 0.0, 0.03, 0.1]}}, "dielectric_response": {"method": "Perturbation theory in r²SCAN+rVV10 by our DFT code, on a shifted 2×2×2 mesh, with the ions' part from the harmonic modes at Γ. One soft mode can dominate that part in a cell, so these are medians over every cell.", "known_error": "These weren't themselves checked against measurements. In 356 oxide cells both constants were a median 2% above those of a method in VASP, whose static constant erred by about 25% against measured oxides. That one was 1.6 to 1.8 times too high for five of nine films with much La or Zr, and only 0.4 to 0.6 of the four highest measured constants, those of Nb₂O₅, SrTa₂O₆, LaLuO₃ and a bismuth borate.", "electronic_dielectric_constant": 4.43, "static_dielectric_constant": 19.7, "mean_born_charges_e": {"Hf": 5.18, "Nb": 5.85, "O": -2.48}}, "run_times": ["r²SCAN+rVV10 relaxation, perturbation theory with a field and Allen–Feldman sums in our DFT code, 6 runs (99 atoms): 656 to 905 s each on 16 vCPUs (AMD EPYC)."]}